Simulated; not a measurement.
{"material": "amorphous Tm₂O₃ on Ge", "family": "amorphous insulators on silicon, germanium and other cubic channels", "design": {"channel": "Ge", "host": "Tm", "guest": null, "share": 0.4, "nitrogen": 0}, "what": "band alignment of amorphous Tm₂O₃ and Ge(001), as the mean of 9 stacks", "method": "A stack is periodic, with two abrupt interfaces on Ge(001), and has no native oxide, interlayer or hydrogen. No fixed charge is added. The insulator has just enough extra anions to take the electrons of the faces' cut bonds. The insulator was melted and quenched between the faces by the learned potential PET-MAD, with every mass set to 25 u, under restraints that keep the channel whole, its back bonds free of anions, the anions apart and the film unpolarised. Then r²SCAN relaxed it for up to about eight steps at one k-point, with the channel's inner planes held, and lined up the two sides by the potentials at their atoms. The insulator's edges are medians over 4 cells of the glass alone, which PET-MAD quenched and r²SCAN relaxed. They are from PBE0 with 1/ε∞ of exact exchange, in one snapshot of PET-MAD's zero-point and 300 K vibrations. The channel's edges are HSE06's at r²SCAN's lattice, with the valence edge raised as spin–orbit coupling raises r²SCAN's. The code is our DFT code, but for the channel's lattice and spin–orbit shift and the glass's ε∞, which are VASP's. VASP is version 6.6.1, in our patched build r9 for the channel, and its unpatched build for the permittivity. Stacks and cells of the glass are tested by their structures, with limits of our own, and those that fail are left out of the means. A stack fails if no chain of bonds leads through its insulator, if it holds a molecule of N₂, or if it partly crystallised. A cell of the glass fails for either of the last two reasons, and also counts as partly crystallised if neighbouring cations' bond-order vectors q₆ overlap by over 0.5 on average. One with a bond between two anions is also run in r²SCAN on 2×2×2 k-points, and fails unless it has a gap of at least 0.5 eV there. Any that fail several tests are counted under only one. The method's own check against measurements was made without these tests. In 2 of the 9 stacks that count, the potential bends inside the channel as if that had lost electrons to the film. The optical permittivity is from r²SCAN in VASP.", "check_against_measurements": {"summary": "This method failed its check, against internal photoemission from one group on 12 channels and photoemission from seven groups on silicon. Between channels, a change in the insulator's conduction edge over the channel's valence edge was 0.68 eV off (root mean square), where 0.5 was allowed and predicting no change gives 0.70. A change of insulator was 0.69 eV off for electrons, against 0.64, and 0.87 for holes, against 0.92. Without silica, both were about twice as far off as predicting no change. Against internal photoemission, the conduction edges of insulators other than silica lay 0.5 eV too low on silicon, on average, and 0.5 eV too high on germanium. Barriers for holes were 0.7 eV too high on average, and Al₂O₃'s and HfO₂'s on silicon 0.9 to 2.3 eV too high. Nine of the alloy channels weren't compared, SiGe among them. The channel's gap, which the barrier for electrons subtracts, is unchecked, as are the density, the permittivity and the bonds.", "properties": {}}, "known_limit": "Where our DFT code holds a lanthanide's 4f shell in the core, it uses pslibrary's PAW files with an added f projector. That projector was set by agreement with VASP, so a repeat in VASP isn't wholly independent.", "caveats": ["The potential feels no long-range field, and it sets where the ions near the interface end up, and so the interface's dipole. Melting eight pairs again in r²SCAN moved their mean barriers by up to 0.7 eV, and the standard errors leave that out.", "A stack has a gap if r²SCAN gives it over 0.3 eV at its one k-point. The others are averaged in, and the mean is unsound if they are the majority.", "The learned potential treated Tm as Lu. DFT has Tm with its 4f shell in the core, so the edges leave out any 4f levels.", "By our own rule, a cell is partly crystallised if its cations' strongest Bragg peak is over half a perfect crystal's. Glassy ones have 0.15 to 0.4 of it, and some lie between.", "The hybrid's gaps of these glasses can miss those of real films by about 2 eV either way. Silica's is 9.9 eV against a measured 8.9 (Afanas'ev and Stesmans, 2000)."], "percent_of_stacks_with_a_gap": 77.778, "channel_gap_ev": 0.618, "values": {"electron_barrier_ev": 2.686, "hole_barrier_ev": 2.099, "insulator_gap_ev": 5.403, "density_g_cm3": 8.898, "optical_permittivity": 3.731}, "standard_errors_of_sampling": {"electron_barrier_ev": 0.186, "hole_barrier_ev": 0.129, "insulator_gap_ev": 0.145, "density_g_cm3": 0.068, "optical_permittivity": 0.022}, "standard_deviation_between_stacks_ev": 0.334, "with_the_glass_edges_from": {"r2scan": {"electron_barrier_ev": 2.103, "hole_barrier_ev": 1.1}, "hse06": {"electron_barrier_ev": 2.432, "hole_barrier_ev": 1.761}, "dielectric_dependent_pbe0_at_rest": {"electron_barrier_ev": 2.82, "hole_barrier_ev": 2.268}}, "tests_of_the_structures": {"stacks": {"calculated": 10, "passed": 9, "partly_crystallised": 1}, "cells_of_the_glass": {"calculated": 6, "passed": 4, "partly_crystallised": 2}}, "definitions": "The barrier for holes is the channel's valence edge less the insulator's, and that for electrons is the insulator's conduction edge less the channel's. By our own rule, the glass's valence edge passes over one filled level for every 20 anions, which in oxides usually puts it 0.2 to 0.7 eV under the highest, and with nitrogen can put it further. Its conduction edge passes over up to as many empty levels that are spread over fewer than ten atoms.", "run_times": ["r²SCAN and HSE06 on the channel's crystal in our DFT code (8 atoms): 44 s on 16 vCPUs (Intel Xeon).", "melt, quench and vibrations of the glass with PET-MAD, 6 runs (100 atoms): 1,040 to 2,305 s each on 4 vCPUs (AMD EPYC, Intel Xeon).", "r²SCAN relaxation of the glass in our DFT code, 6 runs (100 atoms): 101 to 878 s each on 16 vCPUs (AMD EPYC, Intel Xeon).", "levels of the glass in our DFT code, once with HSE06 and twice with dielectric-dependent PBE0, 6 runs (100 atoms): 205 to 472 s each on 16 vCPUs (AMD EPYC, Intel Xeon).", "melt and quench of the insulator on the channel with PET-MAD, 10 runs (224 atoms): 581 to 1,206 s each on 16 vCPUs (Intel Xeon).", "r²SCAN relaxation of the stack in our DFT code, 10 runs (224 atoms): 306 to 736 s each on 16 vCPUs (AMD EPYC, Intel Xeon)."]}